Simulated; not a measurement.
{"formula": "Rb2UO2I4", "space_group": "C2/m", "property": "electric field gradients and quadrupole couplings", "method": {"name": "r²SCAN+rVV10", "program": "dft", "known_error": "In our tests on 74 crystals, 83 quadrupole couplings of various elements lay typically 10% from the measured ones, and within 25% four times in five, though small ones can be far off."}, "notes": ["The gradients are for atoms at rest. Vzz is the tensor's principal value of largest size. A coupling is the size of eQVzz/h, for the isotope's tabulated quadrupole moment Q (Stone, IAEA, INDC(NDS)-0833, 2021). The gradients are calculated with harder PAW data than usual, which can change the gradients at elements other than U by about a tenth.", "Spin–orbit coupling is left out, which can move the gradients at and beside U and I. In our tests it moved some heavy elements' by next to nothing, and Bi's in Bi₂Se₃ by over half.", "The remaining notes are on the crystal's structure and ground state.", "Where empty 5f levels set the gap, that in r²SCAN+rVV10 can be far narrower than a hybrid functional's, and we haven't tested it against measurement.", "With spin–orbit coupling a gap in r²SCAN+rVV10 is usually too narrow, so it needn't be nearer the real one than the gap without."], "caution": "Some of these results are doubtful; see the notes after them.", "structure": {"cell": {"a": 12.366, "b": 8.461, "c": 6.387, "beta": 97.51}, "sites": [["Rb", "4i", 0.3461, 0, 0.196], ["U", "2a", 0, 0, 0], ["O", "4i", 0.1168, 0, 0.8665], ["I", "8j", 0.1129, 0.2591, 0.2815]], "relaxed_in": "r²SCAN+rVV10", "starting_structure": "a calculated one from the Alexandria database"}, "values": {"sites": {"Rb": {"Vzz_1e21_V_per_m2": -0.43, "asymmetry": 0.69, "isotope": "87Rb", "quadrupole_coupling_size_MHz": 1.38, "highest_NQR_line_MHz": 0.74}, "U": {"Vzz_1e21_V_per_m2": 59.8, "asymmetry": 0.06, "Vzz_axis": "towards a neighbouring O"}, "O": {"Vzz_1e21_V_per_m2": -0.32, "asymmetry": 0.34, "isotope": "17O", "quadrupole_coupling_size_MHz": 0.196, "highest_NQR_line_MHz": 0.058}, "I": {"Vzz_1e21_V_per_m2": -15.9, "asymmetry": 0.97, "isotope": "127I", "quadrupole_coupling_size_MHz": 264, "highest_NQR_line_MHz": 70.2}}}, "ground_state": {"method": "r²SCAN+rVV10", "program": "dft", "energy_above_hull_meV_per_atom": 67, "magnetic_order": "none"}, "notes_on_the_results": {"notes": ["Where the asymmetry is near 1, Vzz's sign and axis say little."]}, "run_times": {"this_property": ["r²SCAN+rVV10 single point with electric field gradients (9 atoms, 120 k-points, 800 eV cutoff): 4.1 min on 4 vCPUs (Intel Xeon)."]}}